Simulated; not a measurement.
{"title": "A matched pair for the selective deposition of HfO₂: HfI₄, with no inhibitor, on Cu(111) and on AlN", "precursor": "HfI₄ [hafnium tetraiodide]", "series": ["Selective deposition: each precursor, with no inhibitor, on two surfaces. The first is bare Cu(111), and the second is AlN(0001), with NH₂ on three in four of the top Al atoms and NH₃ on the rest", "Selective deposition: HfI₄ [hafnium tetraiodide], with no inhibitor, on two surfaces. The first is bare Cu(111), and the second is each member in turn"], "method": "Plane-wave PAW DFT, on periodic slabs. Learned potentials quenched any glass and proposed the poses and paths, and r²SCAN+rVV10 refined the lowest, so it gives the structures, bond lengths and charges. The other functionals' energies are single points on those structures, with hybrids only where the slab has a gap. A lower pose or path may exist, and only a few sorts of first reaction were searched.", "known_errors": "Such calculations failed our test of whether they predict a measured selectivity. A kinetic rule, which we fixed beforehand, turned their energies into a call of growth on one surface, on the other, or with no selectivity. It was right for 22 of 50 published cases (44%), where always saying “no selectivity” is right for 25. Of the 25 selective cases it got 6 and had 3 backwards, and it called 9 of the other 25 selective. Where all the functionals agreed it was right for 19 of 38. On 24 further cases it got 11, as does that same guess. This tests the slabs, the energies and that rule together, and says nothing of any one energy's accuracy. The simpler comparisons of rates that are given here weren't tested themselves, and neither they nor the methods' agreement should be read as a forecast of whether or where a film grows. Each surface is one small, ideal patch, which is taken to stay as it is. A rate is that of the most reactive site that was found, however scarce, so a face with few such sites can seem as reactive as one with many. Steps, grain boundaries, dirt, later reactions, the precursor's decomposition in the gas and the growth of nuclei are left out, so a ratio of first steps' rates isn't a film's selectivity. This method's transition states missed our check against measurements: r²SCAN+rVV10 put 18 of 19, mostly of small molecules on silicon and metals, lower against the gas than experiments do, and was off by 0.38 eV on average (76% of their mean size, or 3.7 decades in a rate at 250 °C), and rev-vdW-DF2 by 0.30 eV (59%). A second check judged r²SCAN+rVV10's mean errors by pass marks that we fixed beforehand. Its measurements are mostly of small molecules, and its desorptions mostly of weakly bound ones, near 200 K. The 55 free-energy barriers to desorption from metals were 22% off, mostly too high, which passes, but is no better than guessing one value for all (rev-vdW-DF2 was 30% off, mostly too low, and misses). Without Au and Ag r²SCAN+rVV10's error is 32%, which would miss. The 31 on bare oxides and graphite were 18% off, which passes (rev-vdW-DF2 was 29% off, and misses). The 20 prefactors of desorption were 1.5 decades off, mostly too high, which only just passes, but is no better than guessing one value for all. The 16 free-energy barriers to a first reaction on metals were 26% off, mostly too low, which misses (rev-vdW-DF2 was 26% off, mostly too low, and misses). The 14 free-energy barriers to a layer's decomposition on metals were 51% off, mostly too high, which misses, and is no better than guessing one value for all (rev-vdW-DF2 was 50% off, and misses). The worst was four times too high, in a perfect layer that left its fragments no free site, and 3 more layers gave no value. The 10 chances that a precursor reacts at a collision were 4.2 decades off, too high in 8, which misses, and is no better than guessing one value for all (rev-vdW-DF2 was 4.0 decades off, too high in 8, and misses). About half of those references are our estimates from the dose that saturates a face, whereas the calculation is for its best site. The 12 chances that H₂ or CH₄ reacts at a collision with a metal were 1.6 decades off, too high in 12, which passes (rev-vdW-DF2 was 1.0 decades off, too high in 10, and passes). The 43 full layers' densities were 27% off, which misses. On metals the outcome was right for 42 of 43 molecules that react on heating, and 18 of 27 that leave whole, which misses. Another 5 of its slowest cases hadn't ended. No rate was checked for a precursor of Mo, Ru or Hf, on a native oxide, or for any precursor on a layer.", "definitions": "Energies are electronic ones, in eV, with no zero-point term. A binding energy, a top and a reaction energy count from the surface and the molecule apart, and are negative where they lie lower. A reaction's top is its highest saddle, or what stands in for one, and its products may lie higher still. Its barrier is that top above the whole molecule's bound state, as it's given. No barrier was searched between that state and the gas or a path's start, so the desorption barrier is taken as the binding's size. A reaction's values are those of the site where its path was followed, and its product may lie lower at another. A table of the fastest reaction's rates takes each method's own fastest at each temperature. A star marks what is bound to the surface, and ·H a molecule or ligand that has taken up a hydrogen.", "rates": {"about": "Rates are by transition-state theory, from each named method's energies on r²SCAN+rVV10's structures, with a value for each temperature. The spread is the range of the methods' logarithms. rev-vdW-DF2 and optB88-vdW are close kin, so their agreement shows little. Gases are ideal, with their translation, rigid rotation, symmetry number and spin. Calculated vibrations are r²SCAN+rVV10's harmonic ones, of the whole molecule and of the surface's light atoms that it engages. A small imaginary one counts as real, and any under 50 cm⁻¹ is raised to that. Every site is taken to cover 0.2 nm², to match the calculated one, to ignore its neighbours and to trap each molecule that strikes it while it's empty. Desorption follows from that by detailed balance. “At once” marks a constant over kT/h, about 10¹³ s⁻¹, where this theory fails and no spread is given. A reaction's rate is how fast an unreacted site is converted for good, if that were its only reaction. A product can fall back until its by-product leaves, or until a further step uses it up, which is assumed to take a second. Only the time that a site spends unreacted is counted, so a rate can exceed that step's. The rate includes the wait for a molecule, so it can't exceed the collisions, and methods that all reach that limit may still differ on the barrier. Tunnelling, other conformers and a weakly bound molecule's free gliding are left out, so the spread isn't the whole error. These are single steps on an ideal face, and not rates of growth.", "celsius": [150, 250, 350], "pressures_Pa": {"precursor": 10}}, "surfaces": {"Cu(111)": {"is": "bare Cu(111)", "work_function_eV": {"r²SCAN+rVV10": 4.93}}, "AlN": {"is": "AlN(0001), with NH₂ on three in four of the top Al atoms and NH₃ on the rest", "note": "The slab is undoped, so the field of the crystal's spontaneous polarisation isn't screened by carriers. Its lowest empty level lies at its back, which narrows its gap and can take an adsorbate's electron.", "slab's_band_edges_from_the_vacuum_eV": {"r²SCAN+rVV10": {"highest_filled": -5.23, "lowest_empty": -2.35}, "HSE06-D3(BJ)": {"highest_filled": -5.87, "lowest_empty": -2.41}}}}, "precursor_on_the_clean_surfaces": {"Cu(111)": {"cell": "0.88 nm², 64 atoms before the gas, 4×4 k-points and 510 eV", "whole_molecule": {"held_by": "7 bonds between its Hf and the face's Cu and 8 bonds between its I and the face's Cu", "shortest_distances_Å": {"its Hf to the face's Cu": 2.39, "its I to the face's Cu": 2.74}, "its_most_stretched_bond": "Hf–I, by 10%", "bader_charge_of_the_bound_molecule_e": -0.05, "binding_energy_eV": {"r²SCAN+rVV10": -2.83, "rev-vdW-DF2": -2.14, "optB88-vdW": -2.1, "spread": "0.73 eV (26%)"}, "vibrations": "calculated", "desorption": {"log10_prefactor_per_second_at_250_C": 17.4, "log10_rate_constant_per_second": {"r²SCAN+rVV10": [-15.0, -8.8, -4.6], "rev-vdW-DF2": [-6.8, -2.1, 1.0], "optB88-vdW": [-6.3, -1.8, 1.3], "spread": [8.7, 7.0, 5.9]}}}, "fastest_reaction_by_r²SCAN+rVV10_at_250_C": {"equation": "HfI₄ → HfI₃* + I*", "doubts": ["Some of these results are doubtful; see the notes after them."], "sort": "scission of its Hf–I bond", "lengths_at_its_top_Å": {"Hf–I, parting": 3.89}, "bader_charge_of_the_gas's_atoms_at_its_end_e": 0.03, "barrier_eV": {"r²SCAN+rVV10": 0.2, "rev-vdW-DF2": 0.16, "optB88-vdW": 0.14, "spread": "0.06 eV (30%)"}, "reaction_energy_eV": {"r²SCAN+rVV10": -2.74, "rev-vdW-DF2": -2.12, "optB88-vdW": -2.14, "spread": "0.62 eV (23%)"}, "vibrations": "calculated", "log10_prefactor_per_second_at_250_C": 12.3, "notes_on_the_results": {"doubts": ["By r²SCAN+rVV10 at 250 °C its product mostly falls back, so its rate rests on the assumed further step, and would be higher if that is quicker, as when its parts move apart on the metal or one of them desorbs."]}}}, "AlN": {"cell": "1.00 nm², 144 atoms before the gas, 1×1 k-points and 510 eV", "whole_molecule": {"held_by": "3 bonds between its Hf and the face's N and 6 hydrogen bonds between its I and the face's H", "shortest_distances_Å": {"its Hf to the face's N": 2.24, "its I to the face's H": 2.36}, "its_most_stretched_bond": "Hf–I, by 13%", "bader_charge_of_the_bound_molecule_e": -0.09, "binding_energy_eV": {"r²SCAN+rVV10": -1.69, "rev-vdW-DF2": -1.33, "optB88-vdW": -1.55, "HSE06-D3(BJ)": -2.36, "spread": "1.03 eV (61%)"}, "vibrations": "calculated"}, "fastest_reaction_by_r²SCAN+rVV10_at_250_C": {"equation": "N–H* + HfI₄ → N–HfI₃* + HI", "sort": "exchange of its I with the face's N–H", "lengths_at_its_top_Å": {"N–H, parting": 1.32, "Hf–I, parting": 3.0, "Hf–N, forming": 2.15}, "barrier_eV": {"r²SCAN+rVV10": 0.5, "rev-vdW-DF2": 0.44, "optB88-vdW": 0.49, "HSE06-D3(BJ)": 0.54, "spread": "0.10 eV (20%)"}, "reaction_energy_with_the_by_product_in_the_gas_eV": {"r²SCAN+rVV10": -1.1, "rev-vdW-DF2": -0.82, "optB88-vdW": -0.99, "HSE06-D3(BJ)": -1.54, "spread": "0.72 eV (65%)"}, "desorption_barrier_of_the_by_product_eV": {"r²SCAN+rVV10": 0.46, "rev-vdW-DF2": 0.4, "optB88-vdW": 0.42, "HSE06-D3(BJ)": 0.64, "spread": "0.24 eV (52%)"}, "vibrations": "calculated", "log10_prefactor_per_second_at_250_C": 12.7, "notes_on_the_results": {"doubts": ["At its path's end the HI has given its proton to another atom, so its desorption energy includes its forming again."]}}}}, "comparison": {"about": "These are calculated steps on ideal slabs, and no forecast of whether or where a film grows, even where the methods agree. A rule that we built on such steps called 22 of 50 published cases of selective deposition rightly (44%), where always saying “no selectivity” gets 25. What follows comes from the same states as the rates above. The precursor's uptake is how often an empty site gains it for at least a second. Where the bound molecule stays that long, every collision is assumed to count, less any that a calculated saddle before that state turns back. Otherwise it's the collisions times the chance of its likeliest reaction that leaves its central atom there. It has a range where a product can fall back or carry that atom off, or where the whole molecule, if it ignored its neighbours, would fill most sites but leaves within a second, as the further step that uses that state up takes a second or no time. Where r²SCAN+rVV10 has a by-product leave within that second, its calculated exit is the further step, and gives no range.", "log10_of_the_precursor's_uptake_on_Cu(111)_over_that_on_AlN": {"r²SCAN+rVV10": [0.0, 0.0, 0.0], "rev-vdW-DF2": [0.0, 0.0], "optB88-vdW": [0.0, 0.0]}, "at_250_C": "By r²SCAN+rVV10, on Cu(111) the precursor binds by 2.8 eV and stays, and is assumed to be taken up at every collision, which is an upper limit, as any barrier on its way in is left out. On AlN the precursor is taken up by reacting (N–H* + HfI₄ → N–HfI₃* + HI), at about 10^4 s⁻¹. Its calculated uptake is within tenfold on the two by all 3 methods. It's over 1 s⁻¹ on both by all 3 methods."}, "run_times": {"about": "Measured hours of all the calculations that this pair draws on, most of which other records share. A card is a GPU.", "programs": ["dft", "dft", "PET-MAD-S 1.6.0", "simple-dftd3 1.7"], "r²SCAN+rVV10": {"core_hours": 94.12}, "rev-vdW-DF2": {"core_hours": 9.4}, "optB88-vdW": {"core_hours": 10.86}, "HSE06-D3(BJ)": {"core_hours": 0.03, "card_hours": 0.03}, "searches, and other runs": {"core_hours": 57.12, "card_hours": 0.04}}}